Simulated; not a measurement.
{"defect": "interstitial H", "place": "8.9 Å into the In₀.₅Ga₀.₅As from interface 1, the (001) interface of In₀.₅Ga₀.₅As under In₀.₅Al₀.₅As", "stack": "In₀.₅Al₀.₅As on In₀.₅Ga₀.₅As(001)", "series": ["interstitial H in a stack of In₀.₅Al₀.₅As on In₀.₅Ga₀.₅As(001), by its depth at interface 1, the (001) interface of In₀.₅Ga₀.₅As under In₀.₅Al₀.₅As"], "model": "The clean cell has 192 atoms and is 11.8 × 11.8 Å in the plane. It repeats 19 Å of In₀.₅Ga₀.₅As and 16 Å of In₀.₅Al₀.₅As, with no vacuum. The cell is a coherent (001) superlattice of 19 Å of In₀.₅Ga₀.₅As and 16 Å of In₀.₅Al₀.₅As, with InP's r²SCAN lattice constant in the plane (a = 5.907 Å). The In₀.₅Ga₀.₅As is stretched by 0.3%. The In₀.₅Al₀.₅As is stretched by 0.3%. An alloy is ordered, so that each site's four neighbours have their sublattice's mean composition, and its band edges differ somewhat from a random one's. It was built from the ideal lattices, and r²SCAN relaxed its atoms and its period.", "method": "Plane-wave PAW DFT in our DFT code, with waves that fade out about a cutoff of 510 eV and end at 561, the one k-point (¼, ¼, ¼) and 0.01 eV of Gaussian smearing. The meta-GGA r²SCAN and the screened hybrid HSE06 each relaxed all the atoms, at a fixed lattice. The learned potential PET-MAD, which knows no charge, relaxed 74 starts near this site and proposed 28 forms. Rough neutral single points, and then the relaxed states' orbitals, suggested which charges could be stable with the Fermi level between about -0.2 and 1.2 eV on HSE06's scale below. No charge past ±4 was tried, nor past ±2 in a cell that differs from the clean one only by an O atom or an added H. r²SCAN relaxed the likeliest forms, and some that were built by rule, with the charge +1, 0 or −1. In each charge that it held, it also relaxed any new form among the lowest two that another learned potential found from those forms and 32 or more distortions. That search had two rounds, whose starts and forms are counted together, repeats included. The second had more and other distortions, and handed up to twice as many forms to r²SCAN. HSE06 relaxed the lowest of them and further starts, with the charge +1, 0 or −1. Each charge's lowest state was then solved again, in every functional, with a free spin and a search for lower electronic states. A charge counts only if it stays at the defect. Its periodic images are removed by this study's own solution of Komsa and Pasquarello's model, with a Gaussian charge and a fitted dipole between layers of calculated permittivity, lined up at the far atoms. As a check, HSE06 relaxed each state again in a cell of twice the area, without that search. A layer's band edges are calculated apart, in the same functional on a k-mesh, and lined up by the potential at its inner atoms. They are the bulk material's, and lack a thin layer's confinement, though a monolayer's are those of the lone sheet. A crystal's have r²SCAN's shift from spin–orbit coupling, which nothing else has, and a glass's lie in the tails of its bands. No energy has vibrations or temperature.", "known_errors": "Against 10 measured levels of dangling bonds at Si and SiC under SiO₂, HSE06 was 0.58 eV off on average (28% of the gap). That failed our check, as it did no better between like cases than predicting no change. On Si its +1/0 levels were on average 0.31 eV too low (28%), and its 0/−1 levels 0.13 eV too high (12%). On SiC those of a C adatom over a second-layer C, which may not be the measured centre, were 2.01 eV too high (62%). Against 46 measured levels of main-group defects in bulk crystals, placed in the middle of such stacks' channels, HSE06 gave a value for 43, and was 0.13 eV off on average (7% of the gap). That missed our marks, but beat predicting no change between like cases. Against 24 measured levels of transition metals placed likewise, HSE06 was 0.18 eV off on average (13% of the gap). That passed our check. Against 7 measured valence offsets of heterojunctions, HSE06 was 0.12 eV off on average (23% of their size). That missed our marks, but beat predicting no change between like cases. HSE06's isotropic hyperfine couplings were a median of 22% from 9 measured ones. That missed our marks, but beat predicting no change between like cases. This stack's HSE06 barrier for holes from In₀.₅Ga₀.₅As into In₀.₅Al₀.₅As, as a mean over its interfaces, is 0.00 eV (1%) over the median of 2 laboratories' measurements. A 4×4 k-mesh moved r²SCAN's formation energies of seven defects by up to 0.03 eV (about 1%) in a stack on Si that is 12 Å wide, and a Si vacancy's by 0.18 eV (about 5%) in one of 11 Å. The search for forms had one round unless the method says two, and it can miss a lower one, above all in a glass. After one round, a harder search put some charge over 0.1 eV lower in r²SCAN in 18 of 70 random defects, by 0.55 eV on average (19% of those formation energies) and up to 1.3. After two, a third round did so in 8 of 50 others, by 0.47 eV on average (23% of those formation energies) and up to 1.0. A state with fewer than two unpaired electrons had our DFT code's light search for lower electronic states, and its standard one lowered none of 180 such states. In 139 defects, VASP's r²SCAN levels on the same structures differed by 0.02 eV on average (0.8% of the first layer's HSE06 gap).", "notes": ["At a level outside the gap of In₀.₅Ga₀.₅As, one of the two charges would in time give its carrier to those bands. It stays at the defect here, since this thin cell's gap is wider or its own atoms hold it."], "conventions": "Edges, levels and orbitals count from each functional's own valence edge of In₀.₅Ga₀.₅As, where that layer comes nearest to the defect. A formation energy has the Fermi level there, and exchanges atoms with H₂ molecules. Atoms keep their numbers in the clean stack. The near atoms' places count from the defect's centre, with z across the layers. Each is at its periodic image nearest that, so a bond may cross the cell's edge. An IAO charge is an atom's charge in our DFT code's intrinsic atomic orbitals. A distortion includes any shift of whole layers against each other, which so small a cell can exaggerate.", "band_edges_eV": {"HSE06": {"In₀.₅Ga₀.₅As": {"valence": 0.0, "conduction": 0.51}, "In₀.₅Al₀.₅As": {"valence": -0.22, "conduction": 1.11}}, "HISS": {"In₀.₅Ga₀.₅As": {"valence": 0.0, "conduction": 0.83}, "In₀.₅Al₀.₅As": {"valence": -0.24, "conduction": 1.46}}, "TASK": {"In₀.₅Ga₀.₅As": {"valence": 0.0, "conduction": 0.82}, "In₀.₅Al₀.₅As": {"valence": -0.26, "conduction": 1.62}}, "r²SCAN": {"In₀.₅Ga₀.₅As": {"valence": 0.0, "conduction": 0.19}, "In₀.₅Al₀.₅As": {"valence": -0.22, "conduction": 0.85}}, "G₀W₀ from HSE06, in the bulk crystal, on HSE06's scale, with no like correction to the defect's levels": {"known_error": "G₀W₀'s edges aren't shown to be better than the hybrids'. It has no vertex terms or vibrations, its gap of Si is 1.41 eV, or 26% over the 1.12 measured at room temperature, and a start from r²SCAN made seven crystals' gaps 6 to 15% narrower.", "In₀.₅Ga₀.₅As": {"valence": -0.54, "conduction": 0.13}, "In₀.₅Al₀.₅As": {"valence": -0.81, "conduction": 0.78}}}, "lowest held charges as the Fermi level rises through the gap of In₀.₅Ga₀.₅As": {"HSE06": ["+1"], "HISS": ["+1"], "TASK": ["+1", "−1"], "r²SCAN": ["+1"]}, "charge_transition_levels": [{"charges": "+1/0", "eV": {"HSE06": 1.08, "HISS": 1.27, "TASK": 1.05, "r²SCAN": 0.8}, "against In₀.₅Ga₀.₅As": {"over the conduction edge": ["HSE06", "HISS", "TASK", "r²SCAN"]}, "in_HSE06": {"both_charges_can_be_the_lowest": false, "mass_weighted_distortion_angstrom_root_u": 3.1, "from the edges of In₀.₅Ga₀.₅As, eV": {"over_valence": 1.08, "under_conduction": -0.57}, "from the edges of In₀.₅Al₀.₅As, eV": {"over_valence": 1.3, "under_conduction": 0.03}, "at the fixed atoms of charge 0": {"vertical_level_eV": 0.72, "relaxation_energy_eV": 0.36}, "eV in a cell of twice the area": 1.13}}, {"charges": "+1/−1", "eV": {"HSE06": 0.75, "HISS": 0.95, "TASK": 0.69, "r²SCAN": 0.53}, "against In₀.₅Ga₀.₅As": {"over the conduction edge": ["HSE06", "HISS", "r²SCAN"], "in the gap": ["TASK"]}, "in_HSE06": {"both_charges_can_be_the_lowest": true, "mass_weighted_distortion_angstrom_root_u": 11.8, "note": "The two charges differ in their bonds, so the distortion and any relaxation energy include that rebonding, which may have a barrier.", "from the edges of In₀.₅Ga₀.₅As, eV": {"over_valence": 0.75, "under_conduction": -0.24}, "from the edges of In₀.₅Al₀.₅As, eV": {"over_valence": 0.97, "under_conduction": 0.36}, "eV in a cell of twice the area": 0.75}}, {"charges": "0/−1", "eV": {"HSE06": 0.42, "HISS": 0.64, "TASK": 0.32, "r²SCAN": 0.25}, "against In₀.₅Ga₀.₅As": {"in the gap": ["HSE06", "HISS", "TASK"], "over the conduction edge": ["r²SCAN"]}, "in_HSE06": {"both_charges_can_be_the_lowest": false, "mass_weighted_distortion_angstrom_root_u": 11.1, "note": "The two charges differ in their bonds, so the distortion and any relaxation energy include that rebonding, which may have a barrier.", "from the edges of In₀.₅Ga₀.₅As, eV": {"over_valence": 0.42, "under_conduction": 0.09}, "from the edges of In₀.₅Al₀.₅As, eV": {"over_valence": 0.65, "under_conduction": 0.69}, "eV in a cell of twice the area": 0.38}}], "U = E(q+1) + E(q−1) − 2E(q), in eV, by q": {"0": {"HSE06": -0.66, "HISS": -0.63, "TASK": -0.73, "r²SCAN": -0.54}}, "charge_states": [{"charge": "+1", "formation_energy_eV": {"HSE06": 0.61, "HISS": 0.45, "r²SCAN": 0.79}, "in_HSE06": {"net_spin_moment_mu_B": 0, "atoms": [{"atom": "H193", "bonds_angstrom": {"As54": 1.531}, "iao_charge": -0.04}, {"atom": "As54", "bonds_angstrom": {"H193": 1.531, "Ga46": 2.485, "In60": 2.636, "In43": 2.636}, "bond_angles_degrees": [99.3, 103.1, 104.0, 111.6, 117.6, 117.8], "iao_charge": -0.01, "iao_charge_in_the_clean_stack": -0.17}, {"atom": "Ga61", "bonds_angstrom": {"As69": 2.417, "As49": 2.433, "As66": 2.436}, "bond_angles_degrees": [117.2, 117.3, 120.9], "iao_charge": 0.21, "iao_charge_in_the_clean_stack": 0.11}], "new_bonds_angstrom": {"As54–H193": 1.53}, "broken_bonds_angstrom": {"As54–Ga61": 3.54}, "largest_move_of_a_host_atom_angstrom": {"within 5 Å": 0.59, "beyond": 0.12}, "included_correction_for_periodic_images_eV": 0.03, "near_atoms_angstrom": {"H193": [-0.16, -0.14, -0.08], "As54": [0.81, -0.96, -0.92], "Ga61": [-1.08, 1.16, 1.18], "As49": [-2.18, 2.32, -0.65], "In43": [2.25, 0.85, -2.19], "As66": [-2.19, -0.68, 2.34], "In60": [2.24, -2.24, 0.89], "Ga46": [-0.81, -2.29, -2.25], "As69": [0.62, 2.37, 2.39], "As34": [-2.14, -0.69, -3.59], "As50": [-2.15, -3.63, -0.65], "As37": [0.57, 2.27, -3.59], "As70": [0.56, -3.63, 2.31], "In41": [-3.74, 0.76, -2.1], "In58": [-3.75, -2.15, 0.81], "Ga45": [-0.76, 3.78, -2.12], "Ga78": [-0.77, -2.14, 3.8]}}, "change of HSE06's formation energy in a cell of twice the area, eV": 0.03, "higher_forms_without_the_electronic_search": {"HSE06": [{"eV_higher": 0.07, "net_spin_moment_mu_B": 0, "new_bonds_angstrom": {"As54–H193": 1.52, "In60–H193": 2.08}, "broken_bonds_angstrom": {"As54–In60": 3.53}}], "r²SCAN": [{"eV_higher": 0.05, "net_spin_moment_mu_B": 0, "new_bonds_angstrom": {"As54–H193": 1.54}, "broken_bonds_angstrom": {"Ga46–As54": 3.49}}, {"eV_higher": 0.13, "net_spin_moment_mu_B": 0, "new_bonds_angstrom": {"In58–H193": 2.05, "As66–H193": 1.53}, "broken_bonds_angstrom": {"In58–As66": 3.5}}]}}, {"charge": "0", "formation_energy_eV": {"HSE06": 1.69, "HISS": 1.71, "r²SCAN": 1.59}, "in_HSE06": {"net_spin_moment_mu_B": 1, "atoms": [{"atom": "H193", "bonds_angstrom": {"As54": 1.696, "Ga61": 1.726}, "bond_angles_degrees": [178.4], "iao_charge": -0.06}, {"atom": "As54", "bonds_angstrom": {"H193": 1.696, "Ga46": 2.443, "In60": 2.593, "In43": 2.599}, "bond_angles_degrees": [96.5, 98.6, 104.4, 112.8, 119.1, 119.3], "iao_charge": -0.1, "iao_charge_in_the_clean_stack": -0.17}, {"atom": "Ga61", "bonds_angstrom": {"H193": 1.726, "As69": 2.449, "As49": 2.469, "As66": 2.48}, "bond_angles_degrees": [100.7, 101.3, 109.8, 112.9, 113.3, 117.1], "iao_charge": 0.08, "iao_charge_in_the_clean_stack": 0.11}], "new_bonds_angstrom": {"As54–H193": 1.7, "Ga61–H193": 1.73}, "broken_bonds_angstrom": {"As54–Ga61": 3.42}, "largest_move_of_a_host_atom_angstrom": {"within 5 Å": 0.6, "beyond": 0.15}, "hirshfeld_spins": {"As54": 0.29, "Ga61": 0.2, "H193": 0.05}, "hyperfine_couplings_MHz": [{"atom": "Ga61", "isotope": "Ga-69", "isotropic": 1309.7, "principal_values": [1250.6, 1251.1, 1427.4]}, {"atom": "As54", "isotope": "As-75", "isotropic": 404.4, "principal_values": [297.4, 299.8, 616.0]}, {"atom": "As49", "isotope": "As-75", "isotropic": 120.3, "principal_values": [109.9, 113.0, 137.8]}, {"atom": "As69", "isotope": "As-75", "isotropic": 81.6, "principal_values": [70.2, 73.7, 101.0]}], "localised_orbitals": [{"eV": 0.77, "spin": "up", "filling": 1.0, "share_on_the_near_atoms": 0.69, "largest_shares": {"As54": 0.24, "H193": 0.14, "Ga61": 0.12, "As49": 0.04}}], "included_correction_for_periodic_images_eV": 0.0, "near_atoms_angstrom": {"H193": [0.0, 0.0, 0.0], "As54": [0.9, -1.04, -0.99], "Ga61": [-0.92, 1.02, 1.04], "In43": [2.27, 0.8, -2.2], "As49": [-2.19, 2.34, -0.63], "As66": [-2.2, -0.64, 2.36], "Ga46": [-0.78, -2.29, -2.25], "In60": [2.26, -2.25, 0.86], "As69": [0.58, 2.39, 2.41], "As34": [-2.13, -0.69, -3.58], "As50": [-2.14, -3.62, -0.65], "As37": [0.58, 2.26, -3.57], "As70": [0.56, -3.62, 2.31], "In41": [-3.72, 0.79, -2.08], "In58": [-3.72, -2.13, 0.84], "Ga45": [-0.78, 3.76, -2.1], "Ga78": [-0.8, -2.12, 3.78]}}, "change of HSE06's formation energy in a cell of twice the area, eV": 0.07, "higher_forms_without_the_electronic_search": {"r²SCAN": [{"eV_higher": 0.11, "net_spin_moment_mu_B": 1, "new_bonds_angstrom": {"Ga46–H193": 1.71, "As54–H193": 1.71}, "broken_bonds_angstrom": {"Ga46–As54": 3.42}}, {"eV_higher": 0.27, "net_spin_moment_mu_B": 1, "new_bonds_angstrom": {"As50–H193": 1.58}}, {"eV_higher": 0.43, "net_spin_moment_mu_B": 1, "new_bonds_angstrom": {"Ga62–H193": 1.74}}]}}, {"charge": "−1", "formation_energy_eV": {"HSE06": 2.11, "HISS": 2.35, "r²SCAN": 1.84}, "in_HSE06": {"net_spin_moment_mu_B": 0, "atoms": [{"atom": "H193", "bonds_angstrom": {"Ga61": 1.645}, "iao_charge": -0.18}, {"atom": "Ga61", "bonds_angstrom": {"H193": 1.645, "As49": 2.447, "As69": 2.48, "As54": 2.484}, "bond_angles_degrees": [89.5, 89.8, 91.0, 117.5, 118.6, 123.8], "iao_charge": 0.1, "iao_charge_in_the_clean_stack": 0.11}, {"atom": "As66", "bonds_angstrom": {"Ga78": 2.454, "In73": 2.599, "In58": 2.601}, "bond_angles_degrees": [98.8, 102.5, 103.9], "iao_charge": -0.24, "iao_charge_in_the_clean_stack": -0.17}], "new_bonds_angstrom": {"Ga61–H193": 1.65}, "broken_bonds_angstrom": {"Ga61–As66": 3.09}, "largest_move_of_a_host_atom_angstrom": {"within 5 Å": 0.83, "beyond": 0.14}, "included_correction_for_periodic_images_eV": 0.03, "near_atoms_angstrom": {"As54": [0.61, -0.79, -0.69], "Ga61": [-0.31, 1.27, 0.35], "H193": [0.72, 2.17, -0.56], "As66": [-1.98, -0.56, 2.2], "In43": [2.16, 0.78, -2.08], "Ga46": [-0.8, -2.22, -2.12], "In60": [2.16, -2.2, 0.87], "As49": [-2.24, 2.35, -0.71], "As69": [0.6, 2.31, 2.41], "As34": [-2.14, -0.69, -3.57], "As37": [0.57, 2.25, -3.58], "As50": [-2.17, -3.64, -0.61], "In58": [-3.66, -2.1, 0.94], "As70": [0.56, -3.66, 2.33], "Ga78": [-0.86, -2.13, 3.72], "In41": [-3.76, 0.76, -2.1], "Ga45": [-0.8, 3.76, -2.13], "In73": [-3.66, 0.7, 3.72]}}, "change of HSE06's formation energy in a cell of twice the area, eV": 0.03, "higher_forms_without_the_electronic_search": {"r²SCAN": [{"eV_higher": 0.22, "net_spin_moment_mu_B": 0, "new_bonds_angstrom": {"In44–H193": 2.06, "In60–H193": 2.01}}, {"eV_higher": 0.75, "net_spin_moment_mu_B": 0, "new_bonds_angstrom": {"Ga46–H193": 1.55}, "broken_bonds_angstrom": {"Ga46–As54": 4.09}}, {"eV_higher": 0.85, "net_spin_moment_mu_B": 0, "new_bonds_angstrom": {"As50–H193": 1.61}}]}}], "agreement_of_the_functionals": {"formation_energies_of_one_sign": "3 of 3"}, "run_times": ["r²SCAN relaxation in our DFT code (192 atoms): 98 s on 16 vCPUs (AMD EPYC).", "search of the defect's forms with the learned potential PET-MAD, 2 runs (193 atoms): 135 to 221 s each on 16 vCPUs (AMD EPYC, Intel Xeon).", "r²SCAN single point with a search for lower states in our DFT code (192 atoms): 137 s on 32 vCPUs (AMD EPYC).", "r²SCAN rough single points on the proposed forms in our DFT code, 8 runs (193 atoms): 139 to 364 s each on 16 vCPUs (AMD EPYC 9755, Intel Xeon 6975P-C).", "r²SCAN relaxation in our DFT code, 23 runs (193 atoms): 14 to 39 s each on one H100.", "relaxations with a learned potential, and not DFT, 6 runs (193 atoms): 7 to 11 s each on one shared H100.", "r²SCAN single point with a search for lower states in our DFT code, 3 runs (193 atoms): 18 to 22 s each on one H100.", "HSE06 relaxation in our DFT code (192 atoms): 211 s on 32 vCPUs (AMD EPYC).", "HSE06 single point with a search for lower states in our DFT code (192 atoms): 59 s on one H200.", "HSE06 relaxation in our DFT code, 8 runs (193 to 385 atoms): 21 to 151 s each on one H100.", "HSE06 single point with a search for lower states in our DFT code, 4 runs (193 atoms): 67 to 70 s each on one H100.", "HISS single point with a search for lower states in our DFT code, 4 runs (192 to 193 atoms): 80 to 83 s each on one H100.", "TASK single point with a search for lower states in our DFT code, 3 runs (193 atoms): 16 to 23 s each on one H100.", "TASK single point with a search for lower states in our DFT code (192 atoms): 144 s on 32 vCPUs (AMD EPYC)."]}